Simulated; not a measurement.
{"formula": "Cu2(PO4)F", "space_group": "C2/c", "property": "barrier to an ion's migration", "of": {"ion": "F", "charge": -1, "mechanism": "vacancy", "path": "the easiest"}, "method": {"name": "r²SCAN in a supercell, on paths from nudged elastic bands in the learned potential PET-OMat", "program": "The DFT code, with UPET 0.3.1 and ASE 3.30 for the paths", "known_error": "For halide vacancies in seven simple salts in our tests, plain r²SCAN missed measured barriers by about 0.15 eV on average, and made the fluorides' too low; none of those tests was on a magnet."}, "notes": ["The barrier is the least energy, above the lowest form of one isolated vacancy, at which the hops that were found join into an endless path. The energy to make the vacancy, its binding to other defects, and zero-point motion are left out.", "The supercell has 128 atoms and repeats every 11.7 Å, with the crystal's lattice held. The vacancy is made by removing F⁻, against a uniform background charge, so no polaron goes with it.", "The potential's own figures, the hops' lengths and the size corrections come from structures that the learned potential PET-OMat relaxed and DFT didn't. The potential was trained on PBE, and has no notion of charge.", "Each energy has its own size correction, for the strain between the defect and its periodic copies, which the potential finds in a cell of 256 atoms. The nearest copies lie hardly farther off in the larger cell, so it shows only part of the strain.", "The search follows a limited number of forms and hops, and can miss a lower path.", "Fixed settings of the search for hops, unless a run says otherwise: BFGS relaxes the defect's forms to 0.015 eV/Å or for 150 steps, whichever comes first. Each hop is first relaxed halfway along, in up to 5 of the roomiest ways past the atoms in between. Only hops that may bear on a barrier, and a few more, get a band, by one of those ways. Another way gets one only if its middle lies below that band's top, so a lower way can be missed. A band starts with 5 to 9 images between its ends, and has springs of 1 eV/Å² and the improved tangent. FIRE moves it to 0.3 eV/Å or for 25 steps, and then, with its top image climbing and looser limits for the others, to 0.04 eV/Å or for 80 steps. A band that passes a resting place is split there. A top image that hasn't settled is then moved on its own, by BFGS. A hop is given up if its ends relax to other places, if over 0.12 eV/Å is left on its top image, or if an atom jumps over 2.2 Å between images. In a larger cell BFGS relaxes each form and saddle to 0.01 eV/Å or for 110 steps, with a saddle kept from moving along its unstable mode, or along its band if none is found. It counts as lost there if its fastest atom's distance to one of its 4 nearest neighbours changes by over 0.3 Å. Any band still running 120 minutes into the search is stopped, and so is any relaxation at 180 minutes.", "Fixed settings of the denser bands in PET-OMat: up to 12 hops that still have no saddle, and may decide the easiest path or the barrier that was asked for, get such bands from two starts, and keep the lower. Those have 7 to 35 images between their ends, whatever number the run has set, and springs of 5 eV/Å². FIRE moves them whole for up to 250 steps, and only then do their top images climb, by BFGS. They are given up 220 minutes into the search, and in this potential the search's other two limits on time are 180 minutes longer than usual.", "Fixed settings of DFT's correction of a hop: it takes up to 10 quasi-Newton steps, which start from the potential's force constants and move no atom over 0.2 Å. They end once the next is predicted to change the energy by under 0.02 eV, or 0.06 after the last that is allowed, and that change is added. A saddle whose first forces reach 0.15 eV/Å (rms) is also tested by a step off it, if any step is left.", "The remaining notes are on the crystal's structure and ground state.", "r²SCAN can choose the wrong magnetic order, or give one to a crystal that really has none."], "caution": "Some of these results are doubtful; see the notes after them.", "values": {"barrier_eV": 0.05, "path_crosses_the_crystal": "along c", "hops_calculated_in_DFT": [{"between": "the split vacancy and the split vacancy", "length_Å": 0.97, "direction": "along ⟨1 2 −2⟩", "saddle_above_the_lowest_form_eV": 0.04}, {"between": "the spread-out vacancy and the spread-out vacancy", "atoms_move_by_Å": [2.84, 1.85, 1.85, 0.77, 0.77], "saddle_above_the_lowest_form_eV": 0.05}, {"between": "the split vacancy and the split vacancy", "atoms_move_by_Å": [2.84, 0.92, 0.92], "saddle_above_the_lowest_form_eV": 0.05}, {"between": "the spread-out vacancy and the spread-out vacancy", "atoms_move_in_step": false, "atoms_move_by_Å": [1.46, 0.91, 0.91], "saddle_above_the_lowest_form_eV": 0.07}], "energy_above_the_lowest_form_eV": {"the spread-out vacancy": 0.0, "the split vacancy": 0.0}, "neighbours_of_the_ion_that_moves_farthest": {"at_the_limiting_saddle": "2 Cu at 1.92 Å and 8 O at 2.64 to 3.06 Å", "nearest_other_atom_there": "Cu at 2.79 Å", "nearest_Cu_there_had_they_not_moved": "1.72 Å", "nearest_Cu_when_it_is_on_its_lattice_site": "2 at 1.95 Å"}, "size_correction_in_the_barrier_eV": -0.02, "by_the_learned_potential_alone": {"barrier_eV": 0.01, "energies_along_the_limiting_hop_without_size_correction_eV": [0.0, 0.01, 0.02, 0.02, 0.02, 0.01, 0.0], "limiting_hop_bows_by_Å": 0.1}}, "structure": {"cell": {"a": 12.71, "b": 6.179, "c": 10.051, "beta": 119.2}, "sites": [["Cu", "8f", 0.0618, 0.2422, 0.0026], ["Cu", "8f", 0.1524, 0.3832, 0.3489], ["P", "8f", 0.1717, 0.1082, 0.8013], ["O", "8f", 0.0769, 0.0738, 0.6349], ["O", "8f", 0.137, 0.3046, 0.8679], ["O", "8f", 0.1824, 0.0853, 0.402], ["O", "8f", 0.2041, 0.3466, 0.1889], ["F", "8f", 0.0256, 0.3794, 0.4042]], "relaxed_in": "r²SCAN", "starting_structure": "a measured one from the Crystallography Open Database"}, "ground_state": {"method": "r²SCAN", "program": "dft", "energy_above_hull_meV_per_atom": 0, "magnetic_order": "antiferromagnetic"}, "notes_on_the_results": {"notes": ["As the potential relaxes it, without DFT, the vacancy is split, with one F between two empty sites that lie 2.75 Å apart (that F has 2 Cu at 1.94 to 2.01 Å, 1 more Cu at 2.52 Å and 5 O at 2.60 to 2.99 Å). It is as low when spread out, with 2 F atoms off their sites in place of 3, whose sites span 5.24 Å. A plain vacancy isn't stable.", "The supercell's net moment is 0.0 μB with the vacancy at rest, and 0.0 at the saddle. Each was started from one pattern of spins, and other states of the spins or orbitals, which weren't searched, could shift the barrier.", "On the potential's vacancy and saddle, r²SCAN found forces of 0.13 eV/Å (rms). Relaxing them in r²SCAN moved atoms by up to 0.15 Å. That took 1 step for the vacancy and 1 step for the saddle.", "Of 55 candidate hops, the potential has a finished band for 28. The search dropped 1 of the 55 beforehand, for lying over about 8 eV halfway or for sliding to another resting place. With no correction for the cell's size, it has the limiting hop's top at 0.02 eV. The lowest hops that this calculation left to the potential are one from the split vacancy to the spread-out vacancy, in which 2 atoms move, but not in step, by 0.97 and 0.77 Å, with its top at 0.02 eV; one from the split vacancy to the spread-out vacancy, in which 4 atoms move together, by 2.84, 1.85, 1.85 and 0.77 Å, at 0.04 eV; one from the split vacancy to the split vacancy, in which 3 atoms move, but not in step, by 5.30, 1.85 and 0.92 Å, at 1.63 eV. Those with no finished band include one from the split vacancy to the spread-out vacancy, of 0.77 Å, whose roughly relaxed middle lies at 0.08 eV.", "No barrier is given for all three directions, since the search in the learned potential failed to reach the saddle of a hop that may decide the barrier.", "To the potential this lattice is squeezed, with a mean pressure of 4.7 GPa, which can shift its own values. PET-OMat takes no spins as input, and learned mostly from parallel ones.", "In the supercell the potential has 0.02 eV for the saddle that limits its own easiest path, and on the same structures, with no atom moved, a second potential, MACE-MPA-0, has 0.05 eV.", "The remaining notes are on the crystal's structure and ground state.", "Without a U, the gap in r²SCAN of a compound with moments on an open d shell can be several times too narrow."]}, "run_times": {"this_property": ["The learned potential PET-OMat, relaxations and nudged elastic bands for a vacancy's hops, then single points of the smaller cell in MACE-MPA-0 (127 atoms, at least 28 paths, minima and saddles relaxed again with 255 atoms): 1.9 h on 16 vCPUs (Intel Xeon).", "The learned potential PET-OMat, finite-difference Hessian to precondition DFT's steps, 6 runs (127 atoms): 1.9 to 2.6 min each on 4 vCPUs (AMD EPYC), summing to 14 min.", "r²SCAN single point, 13 runs (127 atoms, 1 k-point, spin-polarised, charged cell): 29 to 40 s each on 16 vCPUs (AMD EPYC), summing to 7.0 min.", "Together these used 33 vCPU-hours."]}}